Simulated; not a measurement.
{"formula": "NbFeAs", "space_group": "Pnma", "property": "surface energy and work function", "of": {"face": "(1 0 0)", "termination": "Nb, with Fe at 0.58 Å beneath it as cut"}, "method": {"name": "r²SCAN on a slab", "program": "dft", "known_error": "In our r²SCAN tests on four faces of Fe and Ni, work functions were 0.25 to 1.0 eV too low, and Fe's mean surface energy matched measurement; other magnets' are untested."}, "notes": ["The slab was started in the crystal's magnetic order, and no other was tried at the face.", "The surface stress is rough: in our test on one face of a metal, it went from 0.8 to 1.9 N/m with the mesh and the thickness.", "The moments are sizes, for each element's outermost atoms, however deep those lie. Each is within a sphere whose radius is about 0.4 of its atom's shortest bond, so a change in that bond at the face changes the value by that alone.", "The cut breaks 21.9 Nb–Fe (2.99 to 3.15 Å), 14.6 Nb–As (2.64 Å), 14.6 Nb–Nb (3.15 to 3.46 Å), 7.3 Fe–As (2.46 Å) and 7.3 Fe–Fe (2.60 Å) bonds per nm², for the two new faces together.", "The slab is bare and stoichiometric. A learned potential (PET-OMat) chose its cut and starting positions, from which r²SCAN relaxed it. A reconstruction may have been missed, and no other thickness was tried.", "The remaining notes are on the crystal's structure and ground state.", "r²SCAN puts the magnetic metals Cr, Fe and Co too low in energy beside many of their compounds, so one that has been made can seem unstable, most of all where that element is among its competing phases.", "r²SCAN can give a metal moments that are too large, or that the real one lacks, and can choose the wrong order."], "caution": "Some of these results are doubtful; see the notes after them.", "values": {"surface_energy_J_per_m2": 1.44, "work_function_eV": 4.36, "tensile_surface_stress_averaged_over_directions_N_per_m": 0.9, "outer_atoms_move_out_from_slab_middle_A": {"Nb": -0.62}, "moment_within_spheres_of_topmost_atoms_μB": {"Fe": 2.66}, "their_moment_within_spheres_in_the_crystal_μB": {"Fe": 2.46}}, "structure": {"cell": {"a": 6.429, "b": 3.578, "c": 7.654}, "sites": [["Nb", "4c", 0.0412, 0.25, 0.1642], ["Fe", "4c", 0.1305, 0.25, 0.556], ["As", "4c", 0.2586, 0.25, 0.8618]], "relaxed_in": "r²SCAN", "starting_structure": "a calculated one from the Open Quantum Materials Database", "slab": {"atoms": 96, "thickness_A": 12.9, "surface_cell": {"a": 7.16, "b": 15.31, "gamma": 90.0}}}, "ground_state": {"method": "r²SCAN", "program": "dft", "energy_above_hull_meV_per_atom": 135, "magnetic_order": "antiferromagnetic"}, "notes_on_the_results": {"notes": ["Relaxing doubles the face's cell.", "It moves As atoms by up to 2.0 Å, so the values are of a face that has rearranged, and may no longer end as it was cut.", "The remaining notes are on the crystal's structure and ground state.", "Another structure of this formula, one built by analogy with a form of NbFeSb, in space group F-43m, lies 56 meV per atom below the crystal.", "In its magnetic order, a distortion strains the crystal by up to 0.4% and shifts atoms by up to 0.02 Å, which is averaged out in the structure that is given."]}, "run_times": {"this_property": ["The learned potential PET-OMat, first guess at the structure, which DFT may not use (24 atoms): 9 s on 4 vCPUs (AMD EPYC).", "The learned potential PET-OMat, screening and relaxations of candidate slabs, 3 runs (at most 96 atoms): from 2.0 min (1 face) to 4.5 min (9 faces) on 16 vCPUs (AMD EPYC), summing to 9.2 min.", "r²SCAN relaxation in a fixed cell, 3 runs (spin-polarised, cell with vacuum): from 3.0 min (48 atoms, 33 k-points, 6 steps) to 14 min (96 atoms, 18 k-points, 9 steps) on 16 vCPUs (AMD EPYC), summing to 23 min.", "r²SCAN single point, 6 runs (spin-polarised): from 1.7 min (24 atoms, 672 k-points) to 8.8 min (96 atoms, 32 k-points, cell with vacuum) on 16 vCPUs (AMD EPYC), summing to 22 min.", "Together these used 15 vCPU-hours.", "These runs were for 3 cuts of its faces together."]}}